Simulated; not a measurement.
{"molecule": "WF4Cl", "what": "How chlorotetrafluorotungsten ionises, takes up an electron and breaks into ions, in the gas", "formula": "ClF4W", "about": "Each species is calculated as one molecule in vacuum, in its lowest form found. Molecules are chosen to fill series, and some have never been made.", "series": ["The ions of MF4Cl, in the gas", "The ions of WF4X, in the gas", "The ions of WFₙCl, in the gas", "The ions of WF₅₋ₙClₙ, in the gas", "The ions of WF4Clₙ, in the gas", "Ions by the loss of F from MF4Cl, in the gas", "Ions by the loss of F from WF4X, in the gas", "Ions by the loss of F from WFₙCl, in the gas", "Ions by the loss of F from WF₅₋ₙClₙ, in the gas", "Ions by the loss of F from WF4Clₙ, in the gas", "Ions by the loss of Cl from MF4Cl, in the gas", "Ions by the loss of X from WF4X, in the gas", "Ions by the loss of Cl from WFₙCl, in the gas", "Ions by the loss of Cl from WF₅₋ₙClₙ, in the gas"], "method": {"program": "PySCF 2.15.1, with density fitting. Our own code converges most of its orbitals, by direct minimisation, moves the atoms, and does some of its sums in a faster order.", "structures": "Relaxed in ωB97X-D3(BJ) and def2-TZVP (def2-SVP on C and H past 12 atoms), with core potentials beyond Kr, and with diffuse s and p functions for an anion. Differences of its forces gave the harmonic vibrations. Hirshfeld's charges and spins rest on spherical, spin-restricted Hartree–Fock atoms in their ground configurations, with fractional fillings.", "search": "A neutral's shapes, conformers and spins were searched with the learned potential OrbMol-v2, and then with DFT. Each ion was relaxed in its likely spins, first in def2-SVP, from the neutral's structure, from forms that the potential proposed and, with up to 8 atoms, from stretched and bent ones. It's the lowest form that any start reached, even if its bonds changed. Other isomers weren't searched for, and may lie lower.", "energies": "Differences of single points on those structures, with all electrons and scalar relativity (X2C), in x2c-TZVPPall with diffuse s, p and d functions (on H, x2c-TZVPall with a diffuse s). Each electronic state is the lowest found in ωB97X-D3(BJ), and the other methods start from it. Open shells are unrestricted, and so is a singlet where that was found to lower it. The main method is ωB97M-V, whose VV10 term is added after convergence, and B2GP-PLYP is a double hybrid. Each species has the spin that is lowest in ωB97M-V, unless all three other functionals put another lower. PBE0, and r²SCAN more so, tend to spread a hole or an extra electron too widely, which makes such ions too stable. An anion counts only if it holds its electron, in ωB97M-V and at its own structure, since the energy of one that doesn't depends on the basis.", "CCSD(T)": "On BHandHLYP's determinant of the same state, in x2c-QZVPPall with diffuse s to f functions (on H, x2c-TZVPPall with diffuse s and p). The empty orbitals are cut to the natural ones with fillings over about 10⁻⁴, and MP2 adds the rest. The valence is correlated, with the outer core of groups 1 to 12 and the filled d shell of groups 13 and 14. It isn't extrapolated to a complete basis.", "shared_terms": "Every method's value includes the same spin–orbit shift, from two-component X2C with Boettger's screening, in a split-valence basis, with 30% exact and 70% non-collinear Slater exchange, whose spin part is scaled where a transition metal's spin would otherwise change. In tests that scaling itself lowered a state by up to 0.14 eV (2% of an ionisation energy), and which states had it isn't recorded. The shift can also miss much of a degenerate level's lowering, which matters most in small radicals of heavy metals. Adiabatic values and thresholds are for 0 K, with the same unscaled zero-point energies. Vertical ones have none. An affinity is positive where the anion lies below the neutral.", "neutrals_whose_search_was_refined_in_PBE0-D3(BJ)_in_dft": ["WF4Cl", "WF4"]}, "checks_against_measurements": ["On 24 measured vertical ionisation energies of transition metals' compounds (d⁰ and d¹⁰ halides and oxides, metallocenes and two carbonyls), ωB97M-V is off by a mean of 0.22 eV (2.3%), which passes the limit of 5% that was set beforehand, as do its trends. It had no case like this one, so this counts as unchecked.", "On 23 measured adiabatic ionisation energies of transition metals' compounds (small oxides, carbonyls, Cp compounds and three monofluorides), ωB97M-V is off by a mean of 0.22 eV (2.9%), which passes the limit of 5% that was set beforehand, as do its trends. It had no case like this one, so this counts as unchecked.", "On 36 measured adiabatic electron affinities of transition metals' compounds (mostly oxides and carbonyls, with only two halides), ωB97M-V is off by a mean of 0.20 eV (9.8%), which passes the limit of 12% that was set beforehand, as do its trends. It had no case like this one, so this counts as unchecked.", "On 14 measured vertical detachment energies (two thirds of them of metal halides' closed-shell anions), ωB97M-V is off by a mean of 0.13 eV (2.7%), but that is too few to judge. It gave no value for 1 more. Its mean signed error is -2.0%, and its largest is 0.22 eV. Its differences between related molecules are 17% off, and 5 of the 5 that are clearly not zero have the right sign. The other methods' mean errors are PBE0-D3(BJ) 11.1% on 14, r²SCAN-D4 15.0% on 14, B2GP-PLYP-D3(BJ) 5.4% on 14, CCSD(T) 1.2% on 14.", "On 16 measured thresholds of dissociative ionisation (of halomethanes, three hydrides and three carbonyls), ωB97M-V is off by a mean of 0.25 eV (2.1%), which passes the limit of 3% that was set beforehand, as do its trends. It had no case like this one, so this counts as unchecked.", "Vertical affinities and the other thresholds have no check of their own."], "check_of_the_search": "120 of these molecules, of up to 25 atoms, were drawn at random and calculated again from other starts, with twice the search. Of 63 main-group ones, 59 kept their ionisation energies and adiabatic affinity within 0.05 eV (about 0.5% of an ionisation energy), and in 1 a value changed by over 0.2 eV or only one search found the ion. Of 57 with a transition metal, 54 kept their ionisation energies and adiabatic affinity within 0.05 eV (about 0.5% of an ionisation energy), and in none a value changed by over 0.2 eV or only one search found the ion.", "check_in_a_second_code": "Psi4 1.11 repeated ωB97M-V's single points for 56 small molecules drawn at random, from its own first guess and with no search for the electronic state. Of 99 adiabatic ionisation energies and affinities, 88 agree within 0.02 eV (about 0.2% of an ionisation energy, or 1% of an affinity), and 9 differ by over 0.1 eV. In 8 of those Psi4's total energies are the higher, as they would be if it stopped in a higher state. The median difference is 0.3 meV. ", "doubts": ["Some of these results are doubtful; see the notes after them."], "ionisation": {"vertical_ionisation_energy": {"eV": {"ωB97M-V": 9.47, "PBE0-D3(BJ)": 9.27, "r²SCAN-D4": 8.9, "B2GP-PLYP-D3(BJ)": 9.13, "CCSD(T)": 9.26}, "agreement": "They agree on its sign, and span 0.57 eV (6% of ωB97M-V's).", "of_which_eV": {"spin–orbit": 0.07}}, "adiabatic_ionisation_energy": {"eV": {"ωB97M-V": 9.0, "PBE0-D3(BJ)": 8.81, "r²SCAN-D4": 8.52, "B2GP-PLYP-D3(BJ)": 8.77, "CCSD(T)": 8.9}, "agreement": "They agree on its sign, and span 0.48 eV (5% of ωB97M-V's).", "of_which_eV": {"zero-point": 0.04, "spin–orbit": 0.04}}, "the_ion's_relaxation_from_the_neutral's_structure_in_ωB97M-V_eV": -0.48, "the_orbital_that_is_emptied_in_ωB97M-V": {"percent_on": {"W 5d": 63, "F 2p": 20, "Cl 3p": 11, "beyond the free atoms' filled and partly filled shells": 5}, "rms_radius_Å": 1.5, "without_that_electron_it_is_a": "singlet"}}, "attachment": {"vertical_electron_affinity": {"eV": {"ωB97M-V": 1.82, "PBE0-D3(BJ)": 1.7, "r²SCAN-D4": 1.43, "B2GP-PLYP-D3(BJ)": 1.69, "CCSD(T)": 1.79}, "agreement": "They agree on its sign, and span 0.39 eV (21% of ωB97M-V's).", "of_which_eV": {"spin–orbit": 0.09}}, "adiabatic_electron_affinity": {"eV": {"ωB97M-V": 2.68, "PBE0-D3(BJ)": 2.49, "r²SCAN-D4": 2.26, "B2GP-PLYP-D3(BJ)": 2.53, "CCSD(T)": 2.66}, "agreement": "They agree on its sign, and span 0.42 eV (16% of ωB97M-V's).", "of_which_eV": {"zero-point": 0.04, "spin–orbit": -0.02}}, "anion's_vertical_detachment_energy": {"eV": {"ωB97M-V": 3.3, "PBE0-D3(BJ)": 3.11, "r²SCAN-D4": 2.8, "B2GP-PLYP-D3(BJ)": 3.11, "CCSD(T)": 3.23}, "agreement": "They agree on its sign, and span 0.50 eV (15% of ωB97M-V's).", "of_which_eV": {"spin–orbit": -0.09}}, "the_ion's_relaxation_from_the_neutral's_structure_in_ωB97M-V_eV": -0.93, "the_extra_electron's_orbital_in_the_relaxed_anion_in_ωB97M-V": {"percent_on": {"W 5d": 69, "F 2p": 16, "Cl 3p": 9, "beyond the free atoms' filled and partly filled shells": 5}, "rms_radius_Å": 1.5, "without_that_electron_it_is_a": "doublet"}}, "breaking": {"a_threshold_is": "The least energy that an electron has to bring, for two parts at rest in their lowest forms. An ion can appear later than that, since no barrier or rate of breaking is calculated, and attachment happens only at the molecule's resonances, which aren't calculated either. A negative threshold means that the step gives out energy. To break a bond into neutrals or an ion pair, an electron usually has to excite the molecule first, which can take several eV more than the energy given. Only the breaks that are listed were calculated, and another, such as one within a ligand or the loss of H2 or HX, may need less.", "breaks": [{"parts": [{"species": "WF3Cl", "name": "chlorotrifluorotungsten", "spins": {"WF3Cl": "singlet", "WF3Cl⁺": "doublet", "WF3Cl⁻": "doublet"}, "in_ωB97M-V_eV": {"adiabatic ionisation energy": 8.63, "adiabatic electron affinity": 2.38}}, {"species": "F", "name": "fluorine atom", "spins": {"F": "doublet", "F⁺": "triplet", "F⁻": "singlet"}, "in_ωB97M-V_eV": {"adiabatic ionisation energy": 17.43, "adiabatic electron affinity": 3.34}}], "thresholds": [{"bond dissociation energy at 0 K": "WF4Cl → WF3Cl + F", "eV": {"ωB97M-V": 4.78, "PBE0-D3(BJ)": 4.88, "r²SCAN-D4": 5.03, "B2GP-PLYP-D3(BJ)": 4.84, "CCSD(T)": 4.75}, "agreement": "They agree on its sign, and span 0.28 eV (6% of ωB97M-V's).", "of_which_eV": {"zero-point": -0.07, "spin–orbit": -0.1}}, {"dissociative ionisation": "e⁻ + WF4Cl → WF3Cl⁺ + F + 2 e⁻", "eV": {"ωB97M-V": 13.41, "PBE0-D3(BJ)": 13.25, "r²SCAN-D4": 13.35, "B2GP-PLYP-D3(BJ)": 13.34, "CCSD(T)": 13.39}, "agreement": "They agree on its sign, and span 0.16 eV (1% of ωB97M-V's).", "of_which_eV": {"zero-point": -0.05, "spin–orbit": 0.01}, "dissociation_energy_of_WF4Cl⁺_into_these_in_ωB97M-V_eV": 4.41}, {"dissociative ionisation": "e⁻ + WF4Cl → WF3Cl + F⁺ + 2 e⁻", "eV": {"ωB97M-V": 22.21, "PBE0-D3(BJ)": 22.31, "r²SCAN-D4": 22.56, "B2GP-PLYP-D3(BJ)": 22.21, "CCSD(T)": 22.08}, "agreement": "They agree on its sign, and span 0.48 eV (2% of ωB97M-V's).", "of_which_eV": {"zero-point": -0.07, "spin–orbit": -0.09}, "dissociation_energy_of_WF4Cl⁺_into_these_in_ωB97M-V_eV": 13.21}, {"dissociative attachment": "e⁻ + WF4Cl → WF3Cl⁻ + F", "eV": {"ωB97M-V": 2.4, "PBE0-D3(BJ)": 2.6, "r²SCAN-D4": 2.91, "B2GP-PLYP-D3(BJ)": 2.52, "CCSD(T)": 2.35}, "agreement": "They agree on its sign, and span 0.56 eV (23% of ωB97M-V's).", "of_which_eV": {"zero-point": -0.1, "spin–orbit": -0.05}, "dissociation_energy_of_WF4Cl⁻_into_these_in_ωB97M-V_eV": 5.08}, {"dissociative attachment": "e⁻ + WF4Cl → WF3Cl + F⁻", "eV": {"ωB97M-V": 1.45, "PBE0-D3(BJ)": 1.66, "r²SCAN-D4": 1.75, "B2GP-PLYP-D3(BJ)": 1.49, "CCSD(T)": 1.41}, "agreement": "They agree on its sign, and span 0.34 eV (23% of ωB97M-V's).", "of_which_eV": {"zero-point": -0.07, "spin–orbit": -0.09}, "dissociation_energy_of_WF4Cl⁻_into_these_in_ωB97M-V_eV": 4.13}, {"ion pair": "e⁻ + WF4Cl → WF3Cl⁺ + F⁻ + e⁻", "eV": {"ωB97M-V": 10.08, "PBE0-D3(BJ)": 10.03, "r²SCAN-D4": 10.06, "B2GP-PLYP-D3(BJ)": 9.98, "CCSD(T)": 10.05}, "agreement": "They agree on its sign, and span 0.10 eV (1% of ωB97M-V's).", "of_which_eV": {"zero-point": -0.05, "spin–orbit": 0.01}}]}, {"parts": [{"species": "WF4", "name": "tungsten tetrafluoride", "spins": {"WF4": "singlet", "WF4⁺": "doublet", "WF4⁻": "doublet"}, "in_ωB97M-V_eV": {"adiabatic ionisation energy": 9.06, "adiabatic electron affinity": 2.03}}, {"species": "Cl", "name": "chlorine atom", "spins": {"Cl": "doublet", "Cl⁺": "triplet", "Cl⁻": "singlet"}, "in_ωB97M-V_eV": {"adiabatic ionisation energy": 12.99, "adiabatic electron affinity": 3.59}}], "thresholds": [{"bond dissociation energy at 0 K": "WF4Cl → WF4 + Cl", "eV": {"ωB97M-V": 3.17, "PBE0-D3(BJ)": 3.39, "r²SCAN-D4": 3.49, "B2GP-PLYP-D3(BJ)": 3.26, "CCSD(T)": 3.12}, "agreement": "They agree on its sign, and span 0.37 eV (12% of ωB97M-V's).", "of_which_eV": {"zero-point": -0.04, "spin–orbit": -0.11}}, {"dissociative ionisation": "e⁻ + WF4Cl → WF4⁺ + Cl + 2 e⁻", "eV": {"ωB97M-V": 12.23, "PBE0-D3(BJ)": 12.2, "r²SCAN-D4": 12.19, "B2GP-PLYP-D3(BJ)": 12.22, "CCSD(T)": 12.22}, "agreement": "They agree on its sign, and span 0.04 eV (0% of ωB97M-V's).", "of_which_eV": {"zero-point": -0.03, "spin–orbit": -0.05}, "dissociation_energy_of_WF4Cl⁺_into_these_in_ωB97M-V_eV": 3.23}, {"dissociative ionisation": "e⁻ + WF4Cl → WF4 + Cl⁺ + 2 e⁻", "eV": {"ωB97M-V": 16.15, "PBE0-D3(BJ)": 16.36, "r²SCAN-D4": 16.52, "B2GP-PLYP-D3(BJ)": 16.15, "CCSD(T)": 16.02}, "agreement": "They agree on its sign, and span 0.50 eV (3% of ωB97M-V's).", "of_which_eV": {"zero-point": -0.04, "spin–orbit": -0.08}, "dissociation_energy_of_WF4Cl⁺_into_these_in_ωB97M-V_eV": 7.16}, {"dissociative attachment": "e⁻ + WF4Cl → WF4⁻ + Cl", "eV": {"ωB97M-V": 1.13, "PBE0-D3(BJ)": 1.4, "r²SCAN-D4": 1.58, "B2GP-PLYP-D3(BJ)": 1.27, "CCSD(T)": 1.07}, "agreement": "They agree on its sign, and span 0.51 eV (45% of ωB97M-V's).", "of_which_eV": {"zero-point": -0.09, "spin–orbit": -0.1}, "dissociation_energy_of_WF4Cl⁻_into_these_in_ωB97M-V_eV": 3.82}, {"dissociative attachment": "e⁻ + WF4Cl → WF4 + Cl⁻", "eV": {"ωB97M-V": -0.42, "PBE0-D3(BJ)": -0.13, "r²SCAN-D4": -0.08, "B2GP-PLYP-D3(BJ)": -0.25, "CCSD(T)": -0.4}, "agreement": "They agree on its sign, and span 0.34 eV (81% of ωB97M-V's).", "of_which_eV": {"zero-point": -0.04, "spin–orbit": -0.07}, "dissociation_energy_of_WF4Cl⁻_into_these_in_ωB97M-V_eV": 2.26}, {"ion pair": "e⁻ + WF4Cl → WF4⁺ + Cl⁻ + e⁻", "eV": {"ωB97M-V": 8.65, "PBE0-D3(BJ)": 8.68, "r²SCAN-D4": 8.62, "B2GP-PLYP-D3(BJ)": 8.71, "CCSD(T)": 8.7}, "agreement": "They agree on its sign, and span 0.09 eV (1% of ωB97M-V's).", "of_which_eV": {"zero-point": -0.03, "spin–orbit": -0.01}}]}], "notes": ["In ωB97M-V the lowest dissociative ionisation here is e⁻ + WF4Cl → WF4⁺ + Cl + 2 e⁻, at 12.23 eV. It's the lowest in the other methods too.", "In ωB97M-V the lowest dissociative attachment here is e⁻ + WF4Cl → WF4 + Cl⁻, at -0.42 eV. It's the lowest in the other methods too."]}, "structures": [{"species": "WF4Cl", "spin": "doublet", "⟨S²⟩_in_ωB97M-V": 0.75, "in_ωB97X-D3(BJ)": {"parts": [{"part": "W", "count": 1, "Hirshfeld_charge_e": 0.84, "Hirshfeld_spin": 0.76}, {"part": "F", "count": 2, "distances_Å": {"W–F": 1.82}, "Hirshfeld_charge_e": -0.15, "Hirshfeld_spin": 0.01}, {"part": "F", "count": 2, "distances_Å": {"W–F": 1.889}, "Hirshfeld_charge_e": -0.24, "Hirshfeld_spin": 0.08}, {"part": "Cl", "count": 1, "distances_Å": {"W–Cl": 2.226}, "Hirshfeld_charge_e": -0.07, "Hirshfeld_spin": 0.07}], "angles_degrees": {"Cl–W–F": [92, 113], "F–W–F": [89, 134, 176]}, "zero_point_energy_eV": 0.282, "harmonic_wavenumbers_cm⁻¹": "111 144 146 175 233 256 262 448 654 659 719 750", "atoms_Å": "W 0.000 0.000 0.000; F -1.340 -0.771 -0.960; F 1.257 -0.848 -1.127; F 0.944 1.549 -0.155; F -1.296 0.921 1.020; Cl 0.627 -1.220 1.754"}}, {"species": "WF4Cl⁺", "spin": "singlet", "spins_relaxed": ["singlet", "triplet"], "starts_relaxed": {"by the learned potential": 24, "by DFT": 9}, "in_ωB97X-D3(BJ)": {"parts": [{"part": "W", "count": 1, "Hirshfeld_charge_e": 1.12}, {"part": "F", "count": 4, "distances_Å": {"W–F": 1.802}, "Hirshfeld_charge_e": -0.08}, {"part": "Cl", "count": 1, "distances_Å": {"W–Cl": 2.143}, "Hirshfeld_charge_e": 0.21}], "angles_degrees": {"Cl–W–F": [105, 106, 107], "F–W–F": [86, 147, 150]}, "zero_point_energy_eV": 0.322, "harmonic_wavenumbers_cm⁻¹": "42 176 182 243 264 269 380 527 726 785 786 817", "atoms_Å": "W 0.000 0.000 0.000; F -1.325 -0.847 -0.880; F 0.985 -0.296 -1.478; F 1.029 1.461 0.228; F -1.310 0.967 0.768; Cl 0.673 -1.396 1.479"}}, {"species": "WF4Cl⁻", "spin": "triplet", "⟨S²⟩_in_ωB97M-V": 2.01, "spins_relaxed": ["singlet", "triplet"], "electronic_energies_of_other_low_spins_over_this_one_eV": {"singlet": {"ωB97M-V": 0.44, "PBE0-D3(BJ)": 0.4, "r²SCAN-D4": 0.22, "B2GP-PLYP-D3(BJ)": 0.44, "note": "This is a mixture of spins (⟨S²⟩ is 0.95 in ωB97M-V), so the pure singlet's gap may differ much. It's probably about twice as large."}}, "starts_relaxed": {"by the learned potential": 40, "by DFT": 18}, "in_ωB97X-D3(BJ)": {"parts": [{"part": "W", "count": 1, "Hirshfeld_charge_e": 0.55, "Hirshfeld_spin": 1.62}, {"part": "F", "count": 3, "distances_Å": {"W–F": 1.89}, "Hirshfeld_charge_e": -0.26, "Hirshfeld_spin": 0.06}, {"part": "F", "count": 1, "distances_Å": {"W–F": 1.984}, "Hirshfeld_charge_e": -0.36, "Hirshfeld_spin": 0.1}, {"part": "Cl", "count": 1, "distances_Å": {"W–Cl": 2.415}, "Hirshfeld_charge_e": -0.41, "Hirshfeld_spin": 0.11}], "angles_degrees": {"Cl–W–F": [91, 180], "F–W–F": [89, 120]}, "zero_point_energy_eV": 0.244, "harmonic_wavenumbers_cm⁻¹": "118 119 153 155 186 188 220 312 536 642 642 658", "atoms_Å": "W 0.000 0.000 0.000; F -0.777 0.440 -1.666; F -0.711 0.733 1.591; F 1.414 -1.252 0.083; F -1.286 -1.502 0.158; Cl 1.567 1.828 -0.191"}}], "notes_on_the_results": {"doubts": ["The triplet of WF3Cl lies too close to its singlet to be sure of its spin."]}, "run_times": ["ωB97X-D3(BJ) relaxations of a neutral species, with its vibrations, and its single points in four functionals and with spin–orbit coupling, and its ions at that structure, its Hartree–Fock orbitals and its dipole in small fields, in PySCF, 2 runs (5 to 6 atoms): 916 to 1,056 s each on 8 vCPUs (Intel Xeon).", "CCSD(T) in a quadruple-zeta basis, in PySCF, 6 runs (6 atoms): 314 to 2,153 s each on 32 vCPUs (AMD EPYC, Intel Xeon).", "search over the ions' shapes, conformers and spins, with the learned potential OrbMol-v2, 3 runs (5 to 6 atoms): 27 to 42 s each on 4 vCPUs (AMD EPYC).", "ωB97X-D3(BJ) relaxations of a cation, with its vibrations, and its single points in four functionals and with spin–orbit coupling, in PySCF, 2 runs (5 to 6 atoms): 357 to 555 s each on 8 vCPUs (AMD EPYC).", "ωB97X-D3(BJ) relaxations of an anion, with its vibrations, and its single points in four functionals and with spin–orbit coupling, in PySCF, 2 runs (5 to 6 atoms): 1,426 to 1,978 s each on 8 vCPUs (AMD EPYC).", "search over shapes, conformers and spins, with the learned potential OrbMol-v2 (5 atoms): 18 s on 4 vCPUs (AMD EPYC).", "CCSD(T) in a quadruple-zeta basis, in PySCF, 12 runs (5 atoms): 199 to 2,002 s each on 16 vCPUs (AMD EPYC, Intel Xeon).", "ωB97X-D3(BJ) relaxations of a neutral species, with its vibrations, and its single points in four functionals and with spin–orbit coupling, and its ions at that structure, its Hartree–Fock orbitals and its dipole in small fields, in PySCF, 3 runs (1 to 5 atoms): 14 to 669 s each on 4 vCPUs (AMD EPYC).", "CCSD(T) in a quadruple-zeta basis, in PySCF, 6 runs (1 atoms): 6 to 10 s each on 4 vCPUs (AMD EPYC).", "ωB97X-D3(BJ) relaxations of a cation, with its vibrations, and its single points in four functionals and with spin–orbit coupling, in PySCF, 3 runs (1 to 5 atoms): 10 to 489 s each on 4 vCPUs (AMD EPYC).", "ωB97X-D3(BJ) relaxations of an anion, with its vibrations, and its single points in four functionals and with spin–orbit coupling, in PySCF, 3 runs (1 to 5 atoms): 13 to 1,128 s each on 4 vCPUs (AMD EPYC)."]}